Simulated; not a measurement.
{"formula": "V2Ir3Pt", "space_group": "Cmmm", "property": "orbital make-up of the electronic states", "method": {"name": "r²SCAN, with Löwdin's projections of the states", "program": "our DFT code", "known_error": "In our tests on 61 crystals, our DFT code and VASP agreed within 0.05 eV on a centre and 1 point on a share nine times in ten, but another choice of orbitals often changes a share by 10 to 60% of itself, and typically moves a centre by 0.1 eV, or by 0.3 for an early metal's d and 0.7 for a metal's p."}, "notes": ["Our DFT code projects the states on free atoms' orbitals, made orthogonal by Löwdin's method, and our own script averages over energy, so counts and shares are approximate.", "A shell's centre is the mean energy of the middle 80% of its filled states, over all its element's atoms, and its marks are the means around their 10% and 90% points. Its count includes its share of the bonds, so a formally empty shell has one too.", "Energies are from the Fermi level, and states are counted down to −12 eV, or −17 for V 3d. A shell may have gaps between its marks, so its centre is a mean and needn't be a level. Weight in a distant band can pull a mark far out, and the centre too.", "Densities of states are of both spins, and are converged to about 5%, except beside narrow peaks and in dips. Those at the Fermi level are averaged over about 0.1 eV, so beside a steep edge they take in its tail.", "The rest of the states lies in shells that aren't named, such as most elements' outer s, or in no orbital, as between the atoms. Most metals' empty p shells aren't projected on, so their neighbours' counts and shares take in part of that weight.", "These states are calculated without spin–orbit coupling, which would split Ir 5d and Pt 5d.", "The remaining notes are on the crystal's structure and ground state.", "r²SCAN can give a metal moments that are too large, or that the real one lacks, and can choose the wrong order."], "structure": {"cell": {"a": 3.865, "b": 11.608, "c": 3.741}, "sites": [["V", "4i", 0, 0.3344, 0], ["Ir", "2c", 0.5, 0, 0.5], ["Ir", "4j", 0, 0.1688, 0.5], ["Pt", "2a", 0, 0, 0]], "relaxed_in": "r²SCAN", "starting_structure": "a calculated one from the Alexandria database"}, "values": {"filled_shells": {"V 3d": {"electrons_per_atom": 3.8, "centre_eV": -2.44, "lower_mark_eV": -5.6, "upper_mark_eV": -0.4}, "Ir 5d": {"electrons_per_atom": 7.9, "centre_eV": -3.57, "lower_mark_eV": -6.2, "upper_mark_eV": -1.1}, "Pt 5d": {"electrons_per_atom": 8.8, "centre_eV": -4.54, "lower_mark_eV": -6.6, "upper_mark_eV": -1.6}}, "states_at_the_fermi_level_per_eV_per_atom": 0.63, "mean_states_per_eV_per_atom_in_ranges_from_the_fermi_level": {"−1.5 to 0 eV": 0.86, "−0.3 to 0 eV": 0.67, "0 to 0.3 eV": 0.62, "0 to 1.5 eV": 1.14}, "shares_at_the_fermi_level_percent": {"V 3d": 47, "Ir 5d": 35, "Pt 5d": 9, "the rest": 8}, "states_at_the_fermi_level_per_eV_per_atom_of_its_element": {"V 3d": 0.89, "Ir 5d": 0.44, "Pt 5d": 0.34}}, "ground_state": {"method": "r²SCAN", "program": "our DFT code", "energy_above_hull_meV_per_atom": 75, "magnetic_order": "ferromagnetic"}, "notes_on_the_results": {"notes": ["Within 1.5 eV of the Fermi level the density of states, per eV and atom and averaged over about 0.1 eV, is highest (1.71) at +1.40 eV. Within 1.5 eV of the Fermi level it is lowest (0.60) at +0.10 eV."]}, "run_times": {"this_property": ["Our DFT code, r²SCAN single point with density of states (6 atoms, 10×10×10 k-mesh, 18×18×18 k-mesh for the density of states, spin-polarised): 49 s on 16 vCPUs (AMD EPYC)."]}}